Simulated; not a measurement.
{"formula": "CaZn3O4", "space_group": "Cm", "property": "point defect", "of": {"defect": "Li on Ca's site"}, "method": {"name": "r²SCAN supercell at one k-point, searched from several starting structures in PBEsol, corrected for its size, and set against HSE06's band edges", "program": "VASP 6.6.1, with our DFT code for the band edges and the permittivity, and pydefect 0.10.1 for the correction", "known_error": "Twenty-four acceptors' levels were 0.26 eV from measured ones on average, and mostly too deep, and localised holes were up to 0.8 eV too deep; formation energies were 0.5 eV off for Schottky and Frenkel pairs, nearly all in halides, and a like calculation of neutral oxygen vacancies was 0.8 eV off."}, "notes": ["Charges from +1 to −1 were calculated, in a supercell of 72 atoms whose images lie 10.1 Å apart. There, at one mean-value k-point, away from Γ, VASP relaxed twelve defect structures with PBEsol, and then, with r²SCAN, the best at each charge that the defect held. A relaxation stops, often at its first step in the second functional, once it is predicted to gain under 4 meV more in the first or 8 meV in the second, and that gain is counted. One that runs out of steps may have up to 50 meV left. The size correction (after Kumagai and Oba) uses a static permittivity of 8.8 to 9.5 by axis.", "This Li has no valence electron left to give once the defect's charge is −1, so at +1 the further holes are on the host's atoms. Only the nearest neighbours are listed, so longer bonds may be left out. HSE06 often makes so wide a gap too narrow, by a few tenths of an eV or, in the widest, by over 2 eV, so levels may lie further from one edge or both than is given, and one just inside the true gap may be missed. The edges' error also passes into the formation energies of charged states, and of those with a shallow or localised carrier.", "The remaining notes are on the crystal's structure and ground state.", "The gap of an oxide of Zn, Cd, In or tetravalent Sn in r²SCAN is often half the real one."], "caution": "Some of these results are doubtful; see the notes after them.", "structure": {"cell": {"a": 12.103, "b": 3.374, "c": 5.784, "beta": 117.89}, "sites": [["Ca", "2a", 0, 0, 0], ["Zn", "2a", 0.2402, 0, 0.8913], ["Zn", "2a", 0.5006, 0, 0.4877], ["Zn", "2a", 0.7557, 0, 0.4133], ["O", "2a", 0.0552, 0, 0.6887], ["O", "2a", 0.3087, 0, 0.2922], ["O", "2a", 0.5742, 0, 0.2545], ["O", "2a", 0.7935, 0, 0.7895]], "relaxed_in": "r²SCAN", "starting_structure": "a calculated one from the Alexandria database"}, "values": {"host_band_gap_eV": 3.02, "stable_charges": [1, 0, -1], "transition_levels": [{"charges": "+1/0", "above_valence_band_eV": null, "below_conduction_band_eV": null}, {"charges": "0/-1", "above_valence_band_eV": 1.23, "below_conduction_band_eV": 1.79, "kind": "hole localised at the defect"}], "formation_energy_with_fermi_level_at_valence_band_top_eV": {"+1": -0.11, "0": 0.32, "-1": 1.56}, "formation_energy_with_fermi_level_in_mid_gap_eV": 0.05, "growth_for_these_energies": {"favours_the_defect": "most", "chemical_potentials_from_elements_at_0_K_eV": {"Li": -2.47, "Ca": -5.34}, "in_equilibrium_with": ["the phases into which the crystal would decompose, in its place", "O₂ gas at 1000 K and 1 bar", "solid CaO from the Materials Project", "solid ZnO from the Materials Project", "solid Li₁₀Zn₄O₉ from the Materials Project"]}, "unpaired_electrons": {"+1": 0, "0": 1, "-1": 0}, "capture_of_a_carrier": {"charge_before": 0, "captures": "electron", "zero_phonon_line_eV": 1.79, "relaxation_energy_eV": 0.84, "mean_phonon_energy_meV": 52, "huang_rhys_factor": 16.1, "classical_barrier_to_nonradiative_capture_eV": 0.27, "emission_peak_if_radiative_eV": 0.95, "emission_width_at_300_K_eV": 0.56}}, "ground_state": {"method": "r²SCAN", "program": "our DFT code", "energy_above_hull_meV_per_atom": 100, "magnetic_order": "none"}, "notes_on_the_results": {"notes": ["Aligned by the mean electrostatic potential, HSE06's valence-band top lies 0.85 eV below r²SCAN's, and its conduction-band bottom 0.36 eV above r²SCAN's, whose gap is 1.81 eV with the supercell's settings. Unless it is said below, a deep level stays put while those edges move, so its depth changes by that edge's shift.", "The level (+1/0) isn't settled, since if the localised hole comes out too deep, it comes out too near the valence band. The crossing (+1/−1) doesn't depend on that, and lies 0.84 eV above the valence-band top. At the level (0/−1) the hole is localised on a pair of O that were 3.04 Å apart. Its energy is taken from the orbital that it empties, in the distorted cell with that orbital filled, since r²SCAN would spread it out, and moves with the valence-band top from r²SCAN to HSE06.", "At a charge of −1, it has 4 O at 1.94 to 2.04 Å, where Ca had 4 O at 2.14 to 2.21 Å. At a charge of +1, it has 4 O at 1.85 to 1.94 Å, where Ca had 4 O at 2.14 to 2.21 Å, and lies 0.4 Å off the site, and 2 O atoms have moved 0.9 Å towards the defect's site, and two O have formed a bond of 1.53 Å. At a charge of 0 the defect has the localised hole. It is shared by two O, which close from 3.04 to 2.60 Å and hold 40% of its orbital each.", "These energies put the crystal 100 meV per atom above its competing phases of other formulas, so it is taken as level with them, which narrows the chemical potentials' range or fixes them.", "At a charge of 0 the defect can capture an electron from the conduction-band bottom, which frees 1.79 eV. The atoms then move, by 2.8 amu^½ Å in mass-weighted distance, and give 0.84 eV to phonons, so the emission peaks at 0.95 eV. Of that relaxation, 0.27 eV is the correction for the cell's size, mostly for the ions' polarisation beyond it. The motion and its forces are only those within the cell. By the forces that set off that motion, the phonons' mean energy is 52 meV, and so the Huang–Rhys factor is 16. That makes the band 0.49 eV wide at half its height in the cold, and 0.56 eV at 300 K. The two states' parabolas cross 0.27 eV up, which is the classical barrier to capture without light. Any error in HSE06's gap passes into these energies. Stiff modes rule the phonons' mean energy, so the Huang–Rhys factor is a lower bound. In our tests in GaN, this method's emission peaks were 0.15 to 0.9 eV too low.", "By this method a hole also traps itself in the perfect crystal, by 0.20 eV, so no more than the rest of its depth binds it to the defect.", "These numbers aren't settled, and are only for information. Counted from the valence-band top, the runs put the level (+1/0) at 0.44 eV.", "O₂ is taken as no richer than at 1000 K and 1 bar, and all else is at 0 K. With the Fermi level less than 0.11 eV above the valence-band top, or less than 1.46 eV below the conduction-band bottom, its energy is below zero, so it would form until it had pushed the Fermi level back. No growth is in equilibrium with so unstable a crystal. Its own atoms' chemical potentials are on average 0.10 eV higher than those that are used, and one element's may be many times that, which would shift the formation energies, but not the levels.", "The remaining notes are on the crystal's structure and ground state.", "Learned potentials relaxed some other structures of this formula and put them higher, and DFT didn't calculate them, so one may still be lower."]}, "run_times": {"this_property": ["Our DFT code, r²SCAN single point (8 atoms, 96 k-points): 8 s on 4 vCPUs (AMD EPYC).", "Our DFT code, HSE06 single point with band energies (8 atoms, 108 k-points, bands at 1 k-point): 39 s on 16 vCPUs (AMD EPYC).", "Our DFT code, r²SCAN single point with band energies (8 atoms, 225 k-points, bands at 4 k-points): 11 s on 4 vCPUs (AMD EPYC).", "Our DFT code, r²SCAN DFPT Γ-point phonons, permittivity and Born charges with their ground state (8 atoms, 135 k-points, further k-points of its own for the field's response): 37 s on 16 vCPUs (AMD EPYC).", "pydefect, finite-size charge corrections, 17 runs: 2 to 3 s each on 4 vCPUs (Intel Xeon), summing to 36 s.", "Its runs, timed or not, include those on the perfect crystal, and any on an element, but not those behind its hull of competing phases."]}}